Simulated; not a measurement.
{"formula": "SiC", "space_group": "P6_3mc", "property": "vacancy", "of": {"defect": "Si vacancy", "charge": 0}, "method": {"name": "r²SCAN supercell, relaxed in a fixed cell", "program": "our DFT code", "known_error": "In 25 pure metals the vacancy's energy was 0.3 eV from the measured one on average and up to 1.1 eV off, and five vacancies other than O's in compounds with a gap were 0.2 to 1.1 eV too low; no alloy or metallic compound was checked, and of magnetic compounds only two oxides, whose O vacancies were 0.3 and 0.9 eV too high."}, "notes": ["It is in a supercell of 96 atoms that repeats every 10.1 Å.", "In the compound the chemical potential of Si is at most its element's, and wherever it is lower, the vacancy costs less by as much.", "Only the neutral defect was calculated, though in a crystal with a gap a charged one may cost less.", "The remaining notes are on the crystal's structure and ground state.", "The gap in r²SCAN is typically 20 to 30% too narrow, by our tests."], "caution": "The crystal's structure or ground state is in some doubt; see the notes after the results.", "values": {"formation_energy_with_its_atom_put_in_its_element_eV": 7.64, "the_same_with_no_atom_moved_eV": 8.39, "element_as": "Si (space group Fd-3m)", "change_of_net_moment_muB": 0.0}, "structure": {"cell": {"a": 3.075, "c": 5.048}, "sites": [["Si", "2b", "1/3", "2/3", 0], ["C", "2b", "1/3", "2/3", 0.3758]], "relaxed_in": "r²SCAN", "starting_structure": "a measured one from the Crystallography Open Database"}, "ground_state": {"method": "r²SCAN", "program": "our DFT code", "energy_above_hull_meV_per_atom": 0, "magnetic_order": "none"}, "notes_on_the_results": {"notes": ["Relaxing moves the nearest atoms: 4 C by 0.19 Å outwards on average.", "Some of its spins oppose each other, with up to 0.4 μB on one atom. The crystal's gap in r²SCAN is 2.65 eV, and the vacancy leaves 2.0 empty states in it, about 1.1 eV above the valence band, and 2.0 empty states in it, about 1.6 eV above the valence band.", "A learned potential (PET-OMat) gave DFT its first guess, and found no other low minimum by pushing the atoms around this vacancy.", "The remaining notes are on the crystal's structure and ground state.", "Another structure of this formula is level with the crystal within the error of its estimate. The estimate rests on a stored DFT result in VASP's r²SCAN, shifted by a fit to the scale of our DFT code's r²SCAN. Only the shift depends on a structure that a learned potential relaxed."]}, "run_times": {"this_property": ["The learned potential PET-OMat, relaxations of a supercell with a vacancy (95 atoms, 1 defect position): 61 s on 16 vCPUs (AMD EPYC).", "Our DFT code, r²SCAN relaxation in a fixed cell, 4 runs (2×2×2 k-mesh, 4 steps): from 19 s (95 atoms) to 37 s (95 atoms, spin-polarised) on 16 vCPUs (AMD EPYC), summing to 1.9 min.", "Our DFT code, r²SCAN single point, 6 runs (95 atoms, spin-polarised): from 20 s (2×2×2 k-mesh) to 57 s (3×3×3 k-mesh) on 16 vCPUs (AMD EPYC), summing to 3.1 min.", "Our DFT code, r²SCAN single point, 2 runs (4 atoms): 5 s (192 k-points) and 6 s (648 k-points) on 4 vCPUs (AMD EPYC).", "Together these used 98 vCPU-minutes.", "Its runs, timed or not, include those on the perfect crystal, but not any shared ones behind its element's energy."]}}